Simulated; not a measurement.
{"formula": "KCuFeCl5", "space_group": "C2/c", "property": "relaxed structure and formation energy", "method": {"name": "r²SCAN+U+rVV10 (U = 2.5 eV on Fe)", "program": "dft", "known_error": "On oxides and halides with a U in our tests, it missed measured formation enthalpies by 0.03 eV per atom and volumes by 2% on average. Its competing phases and elements may have used any of our builds. Put on one zero, their energies agreed within 0.13 meV per atom in nine of ten, but about one magnetic run in fifty ended in another state."}, "notes": ["A learned potential took the relaxation's first steps, and DFT finished it. No distortion of lower symmetry was looked for, except any that an order of spins or orbitals brings, so the crystal may be unstable against one.", "The hull is built from a list of measured and predicted phases of these elements, in the same method. Most of those were relaxed by a learned potential and then loosely by DFT, which in a few left the potential's cell as it was.", "The energies of the metals with a U, and of O₂, F₂ and Cl₂, each have a shift that is fitted to measured formation enthalpies.", "A label such as Cl1 counts that element's sites, in the structure's order.", "The formation energy is relative to bcc K, fcc Cu, Fe's fitted energy and Cl₂'s fitted energy.", "Our list of phases has no other structure of this formula, so none was compared.", "r²SCAN binds monovalent Cu in halides too weakly against divalent Cu and the metal, by 0.3 to 0.5 eV for each Cu atom in our tests against measurement. So it makes the real CuCl, CuBr and CuI unstable, and halides with less Cu too stable.", "r²SCAN+U+rVV10 can choose the wrong magnetic order, or give one to a crystal that really has none."], "caution": "Some of these results are doubtful; see the notes after them.", "structure": {"cell": {"a": 8.625, "b": 11.256, "c": 8.481, "beta": 108.15}, "sites": [["K", "4e", 0, 0.353, 0.25], ["Cu", "4a", 0, 0, 0], ["Fe", "4e", 0, 0.6956, 0.25], ["Cl", "4e", 0, 0.0738, 0.25], ["Cl", "8f", 0.1226, 0.1809, 0.6085], ["Cl", "8f", 0.172, 0.4162, 0.9528]], "relaxed_in": "r²SCAN+U+rVV10 (U = 2.5 eV on Fe)", "before_relaxation": {"source": "a calculated one from the Alexandria database", "space_group": "C2/c", "cell": {"a": 9.154, "b": 11.77, "c": 8.376, "beta": 107.65}, "sites": [["K", "4e", 0, 0.3422, 0.25], ["Cu", "4a", 0, 0, 0], ["Fe", "4e", 0, 0.6887, 0.25], ["Cl", "4e", 0, 0.0687, 0.25], ["Cl", "8f", 0.1211, 0.1972, 0.618], ["Cl", "8f", 0.1613, 0.4204, 0.9406]]}}, "values": {"formation_energy_eV_per_atom": -1.269, "energy_above_hull_meV_per_atom": 49, "band_gap_eV": 0.33, "gap_is_direct": false, "least_direct_gap_eV": 0.4, "density_g_per_cm3": 2.85, "volume_Å3_per_atom": 24.45, "magnetic_order": "ferromagnetic", "kind_of_order_is_decided_in_this_method": false, "net_moment_μB_per_formula_unit": 5.0, "dimensions_of_bonding": 3, "is_polar": false, "nearest_neighbours_Å": {"Fe–Cl": 2.27, "Cu–Cl": 2.28, "K–Cl": 3.12}, "neighbours": {"K": "9 Cl at 3.12 to 3.48 Å", "Cu": "6 Cl (2 at 2.28, 2 at 2.35 and 2 at 2.89 Å) [CuCl₆ octahedron, uneven bonds, angles 85 to 95°]", "Fe": "4 Cl (2 at 2.27 and 2 at 2.30 Å) [FeCl₄ tetrahedron, angles 104 to 116°]", "Cl1": "2 Cu at 2.28 Å (137° apart) and 1 K at 3.14 Å", "Cl2": "1 Fe at 2.30 Å, 1 Cu at 2.35 Å (Fe–Cl–Cu 120°) and 2 K at 3.12 and 3.48 Å", "Cl3": "1 Fe at 2.27 Å, 1 Cu at 2.89 Å and 2 K at 3.21 and 3.38 Å"}, "shortest_distances_of_other_pairs_Å": {"K–Fe": 3.86}, "lowest_mixture_of_other_formulas": [{"formula": "KFeCl3", "space_group": "Pnma", "share_of_atoms": 0.625, "formation_energy_eV_per_atom": -1.671, "structure_is_from": "the Materials Project"}, {"formula": "CuCl2", "space_group": "C2/m", "share_of_atoms": 0.375, "formation_energy_eV_per_atom": -0.73, "structure_is_from": "the Materials Project"}], "energy_above_that_mixture_meV_per_atom": 49}, "notes_on_the_results": {"notes": ["Through its 6 Cl, Cu shares corners with 2 Cu (Cu–Cl–Cu 137°) and 4 Fe. Through its 4 Cl, Fe shares corners with 4 Cu. That count leaves out K.", "The magnetic order is undecided, since the lowest states are too close to rank with confidence.", "The gap depends on the order: in r²SCAN+U+rVV10 and on the same k-points, another state, with opposed spins and no net moment, has a gap that is 0.10 eV wider.", "Occupations of the d shells' natural orbitals, out of 1 for each spin, with U = 2.5 eV on Fe: Fe, majority 1.00 × 4, 0.99 and minority 0.83, 0.14, 0.11, 0.08, 0.06.", "The electrons with a U may settle in several states, and this is the lowest that a search found in this cell.", "The band gap is indirect, from a point near k = (0.37, 0, 0.09) to the zone-boundary point k = (0, 1, 0). Both edges of the gap belong to the minority spin. The least direct gap within one spin lies at a point near k = (0.46, 0, 0.06). Here k is in the reciprocal axes of the conventional cell.", "The crystal has moments on Cu, which has no U, and in our tests on such compounds the gap in r²SCAN+U+rVV10 was typically a third of HSE06's."]}, "run_times": {"relaxation_and_ground_state": ["The learned potential PET-OMat, first guess at the structure, which DFT may not use (16 atoms): 16 s on 4 vCPUs (Intel Xeon).", "r²SCAN+U+rVV10 single point, 18 runs (spin-polarised): from 9 s (16 atoms, 3×3×3 k-mesh) to 5.7 min (32 atoms, 72 k-points) on 16 vCPUs (Intel Xeon), summing to 17 min.", "r²SCAN+U+rVV10 single point, 4 runs (16 atoms): from 28 s (18 k-points, spin-polarised, light settings) to 40 s (24 k-points, spin-polarised) on 4 vCPUs (Intel Xeon), summing to 2.1 min.", "r²SCAN+U+rVV10 search for the lowest filling of the orbitals, 2 runs (16 atoms, spin-polarised, light settings): 64 s (8 k-points) and 5.4 min (9 k-points) on 4 vCPUs (Intel Xeon).", "r²SCAN+U+rVV10 relaxation, 2 runs (spin-polarised): 58 s (16 atoms, 100 k-points, 8 steps) and 3.8 min (32 atoms, 32 k-points, 6 steps) on 16 vCPUs (Intel Xeon).", "r²SCAN+U+rVV10 single point, 10 runs (spin-polarised, light settings): from 25 s (16 atoms, 48 k-points) to 5.6 min (64 atoms, 12 k-points) on 16 vCPUs, summing to 22 min.", "r²SCAN+U+rVV10 relaxation, 2 runs (spin-polarised): 9.7 min (32 atoms, 24 k-points, 5 steps) and 93 min (64 atoms, 12 k-points, 8 steps) on 16 vCPUs (Intel Xeon).", "r²SCAN+U+rVV10 single point with band energies, 2 runs (16 atoms, 144 k-points, spin-polarised): 53 s (bands at 16 k-points) and 54 s (bands at 115 k-points) on 16 vCPUs (Intel Xeon).", "Together these used 40 vCPU-hours."]}}